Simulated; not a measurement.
{"formula": "Er(NO3)3", "space_group": "P2_1/c", "property": "Bader charges", "method": {"name": "r²SCAN+rVV10, with Bader's analysis of the density", "program": "our DFT code", "known_error": "In our tests on ten compounds of lanthanides with 4f in the core, our DFT code's charge on the lanthanide was 0.03 to 0.08 e higher than VASP's, and no other element's differed by more."}, "notes": ["Sites are numbered by element in the order of the structure's list, and are given only where an element's atoms differ by 0.05 e or more.", "A Bader charge is not an oxidation state: in a salt it's usually smaller, and in an alloy it also counts how the atoms share the space.", "Our own script averages the atoms' charges, and gives any maximum of the density on a bond between two like atoms of a non-metal or metalloid to those atoms.", "The remaining notes are on the crystal's structure and ground state.", "Er is calculated as trivalent, with its 4f electrons held in the core, so their moment and levels are left out. Its PAW file is pslibrary's, regenerated with an added f projector that was set by agreement with VASP.", "The gap in r²SCAN+rVV10 is usually too narrow, but the 4f levels that are left out, above all Pr's and Tb's, can really lie inside a wide gap, and make the real one narrower still."], "structure": {"cell": {"a": 10.832, "b": 6.034, "c": 9.461, "beta": 92.92}, "sites": [["Er", "4e", 0.2368, 0.1787, 0.211], ["N", "4e", 0.0089, 0.1117, 0.6728], ["N", "4e", 0.2881, 0.7301, 0.1957], ["N", "4e", 0.3841, 0.2153, 0.9698], ["O", "4e", 0.0489, 0.2394, 0.5812], ["O", "4e", 0.0798, 0.0686, 0.779], ["O", "4e", 0.0965, 0.5331, 0.8413], ["O", "4e", 0.2206, 0.6768, 0.6012], ["O", "4e", 0.2648, 0.2328, 0.9553], ["O", "4e", 0.3136, 0.5302, 0.1882], ["O", "4e", 0.3307, 0.6548, 0.7966], ["O", "4e", 0.4265, 0.1533, 0.0875], ["O", "4e", 0.445, 0.2384, 0.369]], "relaxed_in": "r²SCAN+rVV10", "starting_structure": "a calculated one from the Materials Project"}, "values": {"mean_charges_e": {"Er": 2.3, "N": 0.9, "O": -0.56}, "charges_of_unlike_sites_e": {"O1": -0.54, "O2": -0.56, "O3": -0.57, "O4": -0.55, "O5": -0.66, "O6": -0.61, "O7": -0.53, "O8": -0.52, "O9": -0.47}, "mean_basin_volumes_Å3": {"Er": 12.0, "N": 5.6, "O": 13.9}}, "ground_state": {"method": "r²SCAN+rVV10", "program": "our DFT code", "energy_above_hull_meV_per_atom": 0, "magnetic_order_without_4f_moments": "none"}, "run_times": {"this_property": ["Our DFT code, r²SCAN+rVV10 single point with Bader charges (52 atoms, 72 k-points): 49 s on 16 vCPUs (AMD EPYC)."]}}